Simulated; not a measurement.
{"film": "amorphous ZnSnO₃", "guest": "Ti", "method": "Plane-wave PAW DFT in our DFT code, at Γ, in fixed periodic cells with one added atom of the guest. Many starts were proposed by a learned potential, and r²SCAN found every structure here, with a cutoff of 330 eV, coarse grids and a held total spin. Energies are single points at those structures, with a free spin and the program's search for lower electronic states, in r²SCAN, r²SCAN+rVV10 and PBEsol at 570 eV, and in HSE06 and DD-PBE0 at 510 eV. (The cutoffs are smooth, and the program's warnings quote their upper ends, 10% higher.) Another method may prefer another site, spin or path than r²SCAN's. DD-PBE0 is PBE0 with 1/ε∞ of exact exchange, here 0.24. A full shell with a wide gap was tested for a magnetic state only in r²SCAN. There is no spin–orbit coupling, and no thermal or zero-point term. A cell's highest filled and lowest empty Kohn–Sham levels are given where they lie at the guest, shifted for its images, which can put them outside the gap.", "cells": "The film is modelled by 6 periodic cells, with no surface, which were chosen from 8 for a low energy and a wide gap. First the learned potential PET-MAD-S 1.6 quenched them from the melt at a median rate of about 60 K/ps, with springs to keep hot anions from pairing. r²SCAN, in an earlier build of our DFT code, then aged each by keeping whichever of over 100 local disturbances lowered it, and r²SCAN+rVV10 relaxed it to zero stress. This record uses 2 of them.", "check_against_measurements": "We found no measured energy of solution or charge level to check these against. Ten ions' bonds in silica, two silicate glasses and As₂Se₃ were a mean of 3.7% from those in X-ray absorption, and mostly too long, which missed our mark of 3%. The measured ions have compensating charges nearby, which these lack, and six are in a glass of another composition.", "known_errors": "Cells scatter by a median 0.14 eV, and in 10 trials another seed's first search moved the stablest energy by a mean of 0.15 eV (each about 6% of a typical one), and at worst by 0.65 eV. In cells four times as large, 9 energies at charge +1 moved by a mean of 0.02 eV (about 1%), 16 at +2 by 0.10 eV (2%), and 10 at higher charges by 0.25 eV (5%), and at worst by 0.53 eV. About a tenth of charged sites have a potential that is centred away from the guest, and can be further off. VASP's r²SCAN, at the same structures, differed from 21 energies of solution by a mean of 0.04 eV (1.5%). A search twice as hard found a site over 0.1 eV lower for 16 of 81 charges, and ended that much higher for 3. Real films have rarer and deeper sites, and other defects, than a few small cells do, and their density may differ.", "film_alone": {"atoms_in_a_cell": {"O": 63, "Sn": 21, "Zn": 21}, "density_g_per_cm3": 6.42, "r²SCAN_permittivity_at_Γ_as_a_median_of_three_cells": {"static": 15.03, "optical": 4.12}, "gap_at_Γ_eV": {"r²SCAN": 1.27, "r²SCAN+rVV10": 1.23, "PBEsol": 0.72, "HSE06": 2.41, "DD-PBE0": 3.04}}, "definitions": "An energy of solution is that of moving one atom from its own crystal (hcp Ti, relaxed in each semilocal method on a dense mesh), or from the vacuum, to the lowest site found in a cell. Any electrons go to or from the middle of that method's gap. A real contact sets another Fermi level, and each eV higher adds the charge × 1 eV, so a negative energy needn't mean that the metal dissolves. A charge is the whole cell's, and needn't be the guest's oxidation state. Its images are corrected by Kumagai and Oba's scheme. Charges from 0 to +4 were tried. A learned potential relaxed over 100 starts in a cell, in its voids and its bonds, and at each charge r²SCAN relaxed the lowest few and some others. In cell 1 r²SCAN also started from low sites found there for Hf and Zr. In cell 2 r²SCAN also started from low sites found there for Zr, Mn and Hf. The guest replaces no atom, so a slow reaction with the film could end lower. A charge has values only if r²SCAN leaves no loose electron, hole or spin in the film in at least half of the cells, though the film's own bonds may take up or give a pair of electrons. A level under 0 or over the gap lies in a band. Two of the film's atoms count as bonded up to 0.33 Å over their covalent radii's sum, unless both are Si, Ge, B or P and they share two or more N, O or C neighbours. A bond is listed as broken or made only if their distance also changes by over 0.5 Å, and a metal's contacts with metals, Si or Ge aren't listed.", "stablest_charge_at_mid-gap": {"r²SCAN": "+4", "r²SCAN+rVV10": "+4", "PBEsol": "+4", "HSE06": "+4", "DD-PBE0": "+4"}, "its_mean_energy_of_solution_eV": {"from_its_crystal": {"r²SCAN": -8.62, "r²SCAN+rVV10": -8.87, "PBEsol": -8.79}, "from_the_free_atom": {"r²SCAN": -13.27, "r²SCAN+rVV10": -13.75, "PBEsol": -14.62, "HSE06": -13.74, "DD-PBE0": -13.85}}, "references'_moments_μB": {"the_free_atom": {"r²SCAN": 4.0, "r²SCAN+rVV10": 4.0, "PBEsol": 4.0, "HSE06": 2.0, "DD-PBE0": 2.0}}, "methods_agree_on": {"the_sign_from_its_crystal": true, "the_sign_from_the_free_atom": true}, "by_charge": {"+4": {"mean_from_its_crystal_eV": {"r²SCAN": -8.62, "r²SCAN+rVV10": -8.87, "PBEsol": -8.79}, "mean_from_the_free_atom_eV": {"r²SCAN": -13.27, "r²SCAN+rVV10": -13.75, "PBEsol": -14.62, "HSE06": -13.74, "DD-PBE0": -13.85}, "r²SCAN_lowest_sites": {"cell 1": {"from_its_crystal_eV": -8.11, "charge_correction_in_that_eV": 1.61, "film's_bonds_changed": {"broken": {"Zn–O": 6}, "made": {"Zn–O": 7}}, "neighbours_Å": "O 1.81, O 1.83, O 1.90, O 1.93, O 2.13", "guest's_Bader_charge_e": 2.33, "cell's_moment_μB": 0, "atoms_within_3.6_Å_of_the_guest_xyz": "O -1.67 0.14 -0.68; O 0.68 -1.43 -0.92; O 0.90 1.48 -0.78; O 1.21 -0.35 1.46; O -1.19 -0.88 1.54; O -0.97 2.02 1.93; Zn -2.47 -1.65 0.28; Sn 0.28 -1.86 2.48; O 0.31 -0.30 -3.29; O -1.77 -2.53 -1.37; Sn -0.31 -2.07 -2.66; Zn 0.41 2.32 -2.45; Zn 2.10 -2.77 -0.41; Sn 2.77 2.17 -0.32; O 2.16 2.35 1.62"}, "cell 2": {"from_its_crystal_eV": -9.13, "charge_correction_in_that_eV": 1.52, "film's_bonds_changed": {"broken": {"Sn–O": 9, "Zn–O": 15}, "made": {"Sn–O": 12, "Zn–O": 15}}, "neighbours_Å": "O 1.87, O 1.88, O 2.01, O 2.08, O 2.10, O 2.14, Zn 3.20", "guest's_Bader_charge_e": 2.35, "cell's_moment_μB": 0, "atoms_within_3.6_Å_of_the_guest_xyz": "O 0.99 0.62 -1.46; O 1.15 -1.43 0.43; O -1.39 1.22 -0.80; O -1.02 0.31 1.79; O -1.51 -1.45 -0.01; O 1.41 1.12 1.15; Zn -2.58 1.19 0.75; Zn 2.78 -0.41 1.40; Zn 0.05 -2.30 -2.23; O -1.42 -1.02 -2.74; Sn 0.25 1.43 2.98; Sn -2.37 -1.43 1.83; Zn 0.44 2.63 -2.10; Sn 2.81 -0.05 -2.11; Sn -2.15 0.97 -2.67; Zn -2.85 -1.58 -1.46; Sn 0.84 -3.34 0.98"}}}}, "charges_with_no_value": {"0": "In r²SCAN an electron lies in the film, away from the guest, in most or all of the cells.", "+1": "In r²SCAN an electron lies in the film, away from the guest, in most or all of the cells.", "+2": "In r²SCAN an electron lies in the film, away from the guest, in most or all of the cells.", "+3": "In r²SCAN an electron lies in the film, away from the guest, in most or all of the cells."}, "doubts": ["Some of these results are doubtful; see the notes after them."], "notes_on_the_results": {"doubts": ["The search found the cell lower at mid-gap at charge +3, which has no value.", "At charge +4 in cell 2, the film ends 0.27 eV lower in r²SCAN once the guest is taken out again, and that gain isn't counted."]}, "run_times": ["the guest's starting places, by geometry alone, 2 runs: 5 to 7 s each on 4 vCPUs (AMD EPYC 9755).", "relaxations with a learned potential, and not DFT, 20 runs (106 atoms): 6 to 25 s each on one shared H100.", "relaxations at each charge, in r²SCAN at the searches' cutoff, in our DFT code, 2 runs (106 atoms): 56 to 74 s each on one H100.", "relaxations at each charge, in r²SCAN at the searches' cutoff, in our DFT code, 5 runs (106 atoms): 1 to 240 s each on 4 vCPUs (AMD EPYC 9755).", "relaxations of the film with the guest taken out, in r²SCAN at the searches' cutoff, in our DFT code, 4 runs (105 atoms): 262 to 517 s each on 4 vCPUs (AMD EPYC 9755).", "single points in r²SCAN, with the search for lower states, in our DFT code, 4 runs (105 atoms): 62 to 102 s each on 8 vCPUs (AMD EPYC 9755).", "single points in r²SCAN, then r²SCAN+rVV10, then PBEsol, with the search for lower states, in our DFT code, 4 runs (105 to 106 atoms): 123 to 196 s each on 8 vCPUs (AMD EPYC, AMD EPYC 9755).", "single points in HSE06, then DD-PBE0, with the search for lower states, in our DFT code, 2 runs (105 atoms): 32 to 37 s each on one H200.", "single points in HSE06, then DD-PBE0, with the search for lower states, in our DFT code, 2 runs (106 atoms): 29 to 34 s each on one H100.", "the free atom in r²SCAN, in our DFT code (1 atoms): 245 s on 8 vCPUs (AMD EPYC).", "the free atom in r²SCAN+rVV10, in our DFT code (1 atoms): 95 s on 8 vCPUs (AMD EPYC).", "the free atom in PBEsol, in our DFT code (1 atoms): 60 s on 8 vCPUs (AMD EPYC).", "the free atom in HSE06, in our DFT code (1 atoms): 80 s on 8 vCPUs (AMD EPYC).", "the free atom in DD-PBE0, in our DFT code (1 atoms): 194 s on 8 vCPUs (AMD EPYC).", "the guest's own crystal, relaxed in r²SCAN, in our DFT code (2 atoms): 14 s on 8 vCPUs (AMD EPYC).", "the guest's own crystal, relaxed in r²SCAN+rVV10, in our DFT code (2 atoms): 18 s on 8 vCPUs (AMD EPYC).", "the guest's own crystal, relaxed in PBEsol, in our DFT code (2 atoms): 10 s on 8 vCPUs (AMD EPYC)."]}